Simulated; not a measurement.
{"formula": "Ba2LaTaO6", "space_group": "C2/m", "property": "point defect", "of": {"defect": "Y on Ba's site"}, "method": {"name": "r²SCAN supercell at one k-point, searched from several starting structures in PBEsol, relaxed in VASP, given its energies by single points in our DFT code, corrected for its size, and set against HSE06's band edges", "program": "VASP 6.6.1 for the supercells' structures, with our DFT code for their energies, our DFT code for the band edges and the permittivity, and pydefect 0.10.1 for the correction", "known_error": "Twenty donors' levels were 0.15 eV from measured ones on average, but the seven deeper than 0.1 eV were 0.4 off and the worst 1.4; formation energies were 0.5 eV off for Schottky and Frenkel pairs, nearly all in halides, and a like calculation of neutral oxygen vacancies was 0.8 eV off. All those tests but the oxygen vacancies' had VASP's energies for the supercells, and not our DFT code's. The cells weren't relaxed again in our DFT code, which would usually change the energies only slightly. A capture's relaxation and emission peak are more sensitive to that."}, "notes": ["Charges from +1 to −1 were calculated, in a supercell of 60 atoms whose images lie 10.5 Å apart. There, at one mean-value k-point, away from Γ, VASP relaxed eleven defect structures with PBEsol, and then, with r²SCAN, the best at each charge that the defect held. A relaxation stops, often at its first step in the second functional, once it is predicted to gain under 4 meV more in the first or 8 meV in the second, and that gain is counted. One that runs out of steps may have up to 50 meV left. The size correction (after Kumagai and Oba) uses a static permittivity of 30 to 48 by axis.", "The remaining notes are on the crystal's structure and ground state.", "In a wide-gap oxide of Ti, V, Nb, Ta, Mo or W, the gap in r²SCAN is typically 0 to 15% below the measured edge of absorption, by our tests."], "structure": {"cell": {"a": 10.533, "b": 6.094, "c": 6.169, "beta": 125.14}, "sites": [["Ba", "4i", 0.2479, 0, 0.7412], ["La", "2a", 0, 0, 0], ["Ta", "2d", 0, 0.5, 0.5], ["O", "4i", 0.2738, 0, 0.2023], ["O", "8j", 0.0394, 0.269, 0.3145]], "relaxed_in": "r²SCAN", "starting_structure": "a calculated one from the Materials Project"}, "values": {"host_band_gap_eV": 5.1, "stable_charges": [1, 0], "further_charges_may_be_stable": true, "transition_levels": [{"charges": "+1/0", "above_valence_band_eV": 4.67, "below_conduction_band_eV": 0.43, "kind": "electron localised at the defect"}], "formation_energy_with_fermi_level_at_valence_band_top_eV": {"+1": -1.77, "0": 2.9, "-1": 8.52}, "formation_energy_with_fermi_level_in_mid_gap_eV": 0.78, "growth_for_these_energies": {"favours_the_defect": "most", "chemical_potentials_from_elements_at_0_K_eV": {"Y": -2.72, "Ba": -1.03}, "in_equilibrium_with": ["elemental Ta", "solid La₂O₃ from the Materials Project", "solid La₃TaO₇ from the Materials Project", "solid Ba₂YTaO₆ from the Materials Project"]}, "unpaired_electrons": {"+1": 0, "0": 1}, "capture_of_a_carrier": {"charge_before": 0, "captures": "hole", "zero_phonon_line_eV": 4.67, "relaxation_energy_eV": 0.95, "mean_phonon_energy_meV": 72, "huang_rhys_factor": 13.2, "classical_barrier_to_nonradiative_capture_eV": 3.66, "emission_peak_if_radiative_eV": 3.72, "emission_width_at_300_K_eV": 0.65}}, "ground_state": {"method": "r²SCAN", "program": "our DFT code", "energy_above_hull_meV_per_atom": 0, "magnetic_order": "none"}, "notes_on_the_results": {"notes": ["Aligned by the mean electrostatic potential, HSE06's valence-band top lies 0.72 eV below r²SCAN's, and its conduction-band bottom 0.24 eV above r²SCAN's, whose gap is 4.14 eV with the supercell's settings. These values leave out spin–orbit coupling, which hardly changes the ground state's gap. Unless it is said below, a deep level stays put while those edges move, so its depth changes by that edge's shift.", "The formation energies and levels are from single points in our DFT code with r²SCAN, at the same k-point, on the structures that VASP relaxed: the perfect cell's and the defect's at charges of +1, 0 and −1, and also as the trapped electron distorts it. The elements' energies are our DFT code's too, as the chemical potentials are. The structures, the spins, the orbitals that decide which states count and the relaxation that follows a capture are VASP's. So are r²SCAN's own gap and band edges above, and the energy by which the perfect crystal traps a carrier, which therefore compares only roughly with the energies here.", "At the level (+1/0) the electron is localised on a single Ta (one with 6 O neighbours). Its energy is taken from the orbital that it fills, in the distorted cell with that orbital empty, since r²SCAN would spread it out, and moves with the conduction-band bottom from r²SCAN to HSE06. It isn't known whether the defect can turn negative, since no starting structure put a second electron into the first one's distortion.", "At a charge of +1, it has 6 O at 2.29 to 3.24 Å, where Ba had 9 O at 2.70 to 3.28 Å (of which 3 O are now 3.33 to 3.52 Å away), and lies 0.3 Å off the site. At a charge of 0 the defect has the localised electron. 72% of its orbital is on one Ta. The Ta's 6 bonds to O, of 1.97 to 2.07 Å, lengthen by between 0.00 and 0.11 Å.", "At a charge of −1 it or the atoms near it can rearrange, but the best such structure that was found misses being stable by 0.52 eV where it comes nearest: it has 5 O at 2.35 Å, where Ba had 9 O at 2.70 to 3.28 Å (of which 5 O are now 3.52 to 4.00 Å away), and lies 1.0 Å off the site.", "At a charge of 0 the defect can capture a hole from the valence-band top, which frees 4.67 eV. The atoms then move, by 2.4 amu^½ Å in mass-weighted distance, and give 0.95 eV to phonons, so the emission peaks at 3.72 eV. Of that relaxation, 0.36 eV is the correction for the cell's size, mostly for the ions' polarisation beyond it. The motion and its forces are only those within the cell. By the forces that set off that motion, the phonons' mean energy is 72 meV, and so the Huang–Rhys factor is 13. That makes the band 0.61 eV wide at half its height in the cold, and 0.65 eV at 300 K. The two states' parabolas cross 3.7 eV up, which is the classical barrier to capture without light. Any error in HSE06's gap passes into these energies. Stiff modes rule the phonons' mean energy, so the Huang–Rhys factor is a lower bound. The hole is taken from its band's edge, though by this method it first traps itself in this crystal, by 0.68 eV, which would lower the zero-phonon line by as much. In our tests in GaN, this method's emission peaks were 0.15 to 0.9 eV too low.", "O₂ is taken as no richer than at 1000 K and 1 bar, and all else is at 0 K. With the Fermi level less than 1.77 eV above the valence-band top its energy is below zero, so it would form until it had pushed the Fermi level back.", "Only the nearest neighbours are listed, so longer bonds may be left out. Where Y has a partly filled d shell, its levels are less sure, since r²SCAN misplaces such a shell. In such a compound of Ta, HSE06's gap may be too wide as well as too narrow, and the levels' depths err with it. The edges' error also passes into the formation energies of charged states, and of those with a shallow or localised carrier."]}, "run_times": {"this_property": ["Our DFT code, r²SCAN single point (10 atoms, 60 k-points): 7 s on 4 vCPUs (AMD EPYC).", "Our DFT code, HSE06 single point with band energies (10 atoms, 3×3×3 k-mesh, bands at 8 k-points): 31 s on 16 vCPUs (AMD EPYC).", "Our DFT code, r²SCAN single point with band energies (10 atoms, 5×5×5 k-mesh, bands at 4 k-points): 15 s on 4 vCPUs (Intel Xeon).", "Our DFT code, r²SCAN DFPT Γ-point phonons, permittivity and Born charges with their ground state (10 atoms, 60 k-points, further k-points of its own for the field's response): 18 s on 16 vCPUs (AMD EPYC).", "pydefect, finite-size charge corrections, 19 runs: 2 to 4 s each on 4 vCPUs (Intel Xeon), summing to 45 s.", "Our DFT code, r²SCAN single point, 5 runs (60 atoms, 1 k-point): from 21 s (charged cell) to 1.8 min (spin-polarised) on 4 vCPUs (Intel Xeon), summing to 3.9 min.", "Our DFT code, r²SCAN single point with band energies (10 atoms, 5×5×5 k-mesh, bands at 16 k-points): 26 s on 4 vCPUs (Intel Xeon).", "Its runs, timed or not, include those on the perfect crystal, and any on an element, but not those behind its hull of competing phases."]}}